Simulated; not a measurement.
{"defect": "Si in place of Hf", "place": "3.2 Å from the electrode's outer plane at interface 1, in the monoclinic HfO₂", "stack": "monoclinic HfO₂(010) between Pt(111) electrodes", "series": ["Si in place of the oxide's cation, in a stack of monoclinic HfO₂(010) between Pt(111) electrodes, by its depth", "Impurities in place of the oxide's cation at interface 1, in a stack of monoclinic HfO₂(010) between Pt(111) electrodes, by the element", "Si in place of the oxide's cation at the interface, for monoclinic HfO₂ between electrodes, by the electrode"], "model": "The clean cell has 248 atoms and an area of 107 Å², with sides of 11.0 and 10.2 Å. It repeats the electrode and the oxide with no vacuum, so it's a shorted capacitor with two interfaces, whose outer planes of metal are 21.2 Å apart. The electrode is 5 atomic planes of fcc Pt(111). It's strained by +2.0% and −2.7% in the plane, to fit the oxide, which has r²SCAN's lattice. The oxide has its exact formula, with no further oxygen for the electrode. From interface 1 to 2, its planes of 8 cations have 8, 16, 16, 16, 16, 16, 16 and 8 O atoms before, between and after them. The learned potential PET-MAD annealed its faces from 2200 K, with springs that kept the electrode whole and the layers from mixing. r²SCAN took the lowest of 3 such stacks, tried 28 local disturbances on it (none of the last round lowered it by over 0.06 eV), and relaxed its atoms and period. It is one model, and a real interface has many structures.", "method": "Plane-wave PAW DFT, with waves that fade out about a cutoff of 510 eV and end at 561, a shifted 2×2×1 k-mesh and 0.2 eV of Gaussian smearing, extrapolated to none. The meta-GGA r²SCAN relaxed all the atoms. The screened hybrid HSE06, the meta-GGA LAK and the GGA PBEsol are single points on its structures. Each functional's last run had a search for lower electronic states, and a free spin unless a note says otherwise. A hybrid gives the oxide the widest gap of these, and is the least suited to the metal. The learned potential PET-MAD relaxed 13 starts at this site. r²SCAN relaxed 2 of the resulting forms. Before r²SCAN's lowest form was chosen, another learned potential relaxed 64 distortions of the best so far, and r²SCAN relaxed 2 of the new forms that it gave. The lattice is the clean stack's. Every formation energy includes r²SCAN's step to a 4×4×1 mesh, which is −0.01 eV. The oxide's band edges are its bulk's in the same functional, lined up by the potential at its inner atoms. The cell is neutral, so any charge on the defect comes from the electrodes, whose Fermi level sets it. Every value is for this cell's 9.4 × 10¹³ defects per cm², with no correction to a lone defect. Inside the oxide that density favours smaller charges, lowers a positive defect's levels and raises a negative one's. No value has vibrations or temperature.", "known_errors": "Against 10 measured barriers for electrons, in stacks with stoichiometric interfaces, HSE06 was 1.34 eV off on average (42% of their size), mostly too low. That failed our check, as it did no better between like cases than predicting no change. Against 8 measured barriers for electrons, in stacks with oxidised interfaces, HSE06 was 0.80 eV off on average (25% of their size), mostly too low. That failed our check, as it did no better between like cases than predicting no change. A defect's shift of the barrier had the measured sign in 9 of 9 cases in HSE06, as a median over sites, though 7 of those medians were under 0.1 eV. No formation energy or size of a shift was checked. Where this model's barriers differ from a real gate's, a defect inside the oxide can take another charge there, and its energy differs by about its charge times that. In r²SCAN, doubling the cell's area (at one k-point) lowered the formation energies of charged defects inside the oxide by 0.07 to 0.21 eV in HfO₂ (four cases, averaging 3.5% of their mean size) and by 0.4 to 0.5 eV in SiO₂ (three, 23%). It moved two in amorphous Al₂O₃ by −0.1 and +0.7 eV, the second of which had rebuilt the small cell's glass, and two at an interface by up to 0.06 eV. A harder search, from other random starts, agreed within 0.02 eV in 22 of 23 sampled cases, and lowered one O vacancy in a glass by 1.4 eV (23%). Both used only PET-MAD. Further starts from another learned potential lowered 5 of 50 cases by over 0.1 eV, by a median of 0.4 eV (19%) and up to 4.8, and the method says whether this case had those. No search annealed, so a lower form can still be missed, above all in a glass.", "notes": ["With a free spin HSE06 makes a false magnet of this electrode (0.34 μB on its average atom), so its values here have no spin.", "With a free spin LAK makes a false magnet of this electrode (0.29 μB on its average atom), so its values here have no spin."], "conventions": "A formation energy exchanges atoms with Si and hcp Hf. A solid element has its r²SCAN structure and no spin, and a hybrid's energy for a metal is a doubtful zero. Edges and peaks count from the Fermi level, and the near atoms' places from the defect, with z rising through the oxide from interface 1 to 2. The barrier runs from the Fermi level to the oxide's conduction edge. The bands' shift fades towards a far electrode because the two are shorted. The barrier's shift follows that of the bands back to the nearer interface, and a positive one raises the electrode's effective work function. A peak is one in the density of Kohn–Sham states on the oxide's atoms near the defect, between −5 and +2.8 eV, and isn't a charge transition level. An orbital of both spins that lay wholly on those atoms would count as two states.", "the_site_in_the_clean_stack_in_r²SCAN": [{"atom": "Hf91", "bonds_angstrom": ["O 2.02", "O 2.05", "O 2.10", "O 2.18", "O 2.21", "O 2.25", "O 2.31"], "bader_charge": 2.66}], "electron_barrier_of_the_clean_interface_eV": {"HSE06": 2.74, "LAK": 2.38, "r²SCAN": 2.26, "PBEsol": 1.93}, "agreement_of_the_functionals": {"formation_energy": "the same sign in all, with a spread of 0.24 eV, or 9% of its mean size", "shift_of_the_barrier": "the same sign in all, with a spread of 0.01 eV, or 8% of its mean size"}, "relaxed_structure": {"r²SCAN": {"bonds_angstrom": {"Si249": {"O99": 1.68, "O81": 1.69, "O87": 1.7, "O106": 1.75, "O101": 1.79}}, "broken_bonds_angstrom": {"Hf89–O111": 3.02}, "largest_move_of_a_host_atom_angstrom": {"within 5 Å": 0.44, "beyond": 0.34}, "near_atoms_angstrom": {"Si249": [0.0, 0.0, 0.0], "O99": [-0.68, -1.36, 0.71], "O81": [1.25, 0.3, -1.1], "O87": [-1.25, -0.14, -1.15], "O106": [-0.76, 1.3, 0.9], "O101": [1.38, 0.17, 1.13], "Hf95": [-2.61, -1.49, -0.28], "Hf114": [1.08, 2.0, 2.18], "Hf93": [3.12, 0.95, -0.21], "Pt72": [1.45, -0.09, -3.13], "Hf96": [-1.22, 3.23, 0.02], "O111": [-3.2, -0.25, 1.29], "Pt68": [-1.27, -0.17, -3.23], "O123": [0.3, -1.41, 3.19], "O100": [0.73, 3.35, 0.71], "O110": [1.55, -2.84, 1.42], "Hf117": [2.3, -1.22, 2.49]}}}, "other_minima_without_the_electronic_search": {"r²SCAN": [{"eV_higher": 0.48, "bonded_to": "four O"}, {"eV_higher": 0.86, "bonded_to": "five O"}]}, "electrons": {"HSE06": {"oxide_edges_nearest_the_defect_in_the_clean_stack_eV": {"valence": -2.95, "conduction": 2.73}, "those_edges_as_the_layer_of_defects_shifts_them_eV": {"valence": -3.02, "conduction": 2.66}, "peaks_that_it_adds_in_that_gap": "none found", "bader_electrons_gained_by_the_electrode": -0.1, "bader_charges": {"Si249": 3.3, "O99": -1.5, "O81": -1.38, "O87": -1.36, "O106": -1.54, "O101": -1.49}, "their_changes_from_the_clean_stack": {"O99": -0.18, "O81": -0.2, "O87": -0.2, "O106": -0.19, "O101": -0.11}, "shift_of_the_oxide's_bands_eV_by_distance_from_that_interface": {"5 Å": -0.06, "8 Å": -0.09, "11 Å": -0.08, "14 Å": -0.06, "17 Å": -0.04}}, "LAK": {"oxide_edges_nearest_the_defect_in_the_clean_stack_eV": {"valence": -2.43, "conduction": 2.37}, "those_edges_as_the_layer_of_defects_shifts_them_eV": {"valence": -2.5, "conduction": 2.3}, "peaks_that_it_adds_in_that_gap": "none found", "bader_electrons_gained_by_the_electrode": -0.11, "bader_charges": {"Si249": 3.35, "O99": -1.51, "O81": -1.41, "O87": -1.39, "O106": -1.55, "O101": -1.49}, "their_changes_from_the_clean_stack": {"O99": -0.19, "O81": -0.21, "O87": -0.21, "O106": -0.2, "O101": -0.11}, "shift_of_the_oxide's_bands_eV_by_distance_from_that_interface": {"5 Å": -0.06, "8 Å": -0.09, "11 Å": -0.08, "14 Å": -0.05, "17 Å": -0.03}}, "r²SCAN": {"oxide_edges_nearest_the_defect_in_the_clean_stack_eV": {"valence": -2.33, "conduction": 2.25}, "those_edges_as_the_layer_of_defects_shifts_them_eV": {"valence": -2.41, "conduction": 2.18}, "peaks_that_it_adds_in_that_gap": "none found", "bader_electrons_gained_by_the_electrode": -0.11, "bader_charges": {"Si249": 3.32, "O99": -1.49, "O81": -1.37, "O87": -1.36, "O106": -1.53, "O101": -1.47}, "their_changes_from_the_clean_stack": {"O99": -0.2, "O81": -0.22, "O87": -0.21, "O106": -0.21, "O101": -0.12}, "spin_on_the_near_atoms_muB": 0.0, "shift_of_the_oxide's_bands_eV_by_distance_from_that_interface": {"5 Å": -0.06, "8 Å": -0.09, "11 Å": -0.07, "14 Å": -0.05, "17 Å": -0.04}}, "PBEsol": {"oxide_edges_nearest_the_defect_in_the_clean_stack_eV": {"valence": -2.06, "conduction": 1.92}, "those_edges_as_the_layer_of_defects_shifts_them_eV": {"valence": -2.13, "conduction": 1.85}, "peaks_that_it_adds_in_that_gap": "none found", "bader_electrons_gained_by_the_electrode": -0.09, "bader_charges": {"Si249": 3.22, "O99": -1.44, "O81": -1.31, "O87": -1.3, "O106": -1.47, "O101": -1.42}, "their_changes_from_the_clean_stack": {"O99": -0.2, "O81": -0.21, "O87": -0.21, "O106": -0.21, "O101": -0.12}, "spin_on_the_near_atoms_muB": 0.0, "shift_of_the_oxide's_bands_eV_by_distance_from_that_interface": {"5 Å": -0.06, "8 Å": -0.08, "11 Å": -0.07, "14 Å": -0.05, "17 Å": -0.03}}}, "run_times": ["search of the defect's forms with the learned potential PET-MAD (248 atoms): 298 s on 16 vCPUs (AMD EPYC).", "relaxation with r²SCAN, 5 runs (248 atoms): 144 to 925 s each on 16 vCPUs (AMD EPYC, AMD EPYC 9R45, Intel Xeon 6975P-C).", "single point with r²SCAN, 4 runs (248 atoms): 320 to 1,448 s each on 32 vCPUs (AMD EPYC, AMD EPYC 9755, Intel Xeon).", "relaxations with a learned potential, and not DFT (248 atoms): 13 s on one shared H100.", "relaxation with r²SCAN (248 atoms): 26 s on one H100.", "single point with HSE06, 2 runs (248 atoms): 98 to 614 s each on one H200.", "single point with HSE06 (248 atoms): 3,329 s on 60 vCPUs (AMD EPYC).", "single point with LAK (248 atoms): 2,996 s on 32 vCPUs (AMD EPYC).", "single point with LAK, 2 runs (248 atoms): 590 to 1,725 s each on 16 vCPUs (AMD EPYC, Intel Xeon Platinum 8488C).", "single point with PBEsol, 2 runs (248 atoms): 451 to 2,168 s each on 32 vCPUs (AMD EPYC, AMD EPYC 9755)."]}